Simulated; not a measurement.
{"formula": "Ni2B", "space_group": "I4/mcm", "property": "orbital make-up of the electronic states", "method": {"name": "r²SCAN, with Löwdin's projections of the states", "program": "our DFT code", "known_error": "In our tests on 61 crystals, our DFT code and VASP agreed within 0.05 eV on a centre and 1 point on a share nine times in ten, but another choice of orbitals often changes a share by 10 to 60% of itself, and typically moves a centre by 0.1 eV, or by 0.3 for an early metal's d and 0.7 for a metal's p."}, "notes": ["Our DFT code projects the states on free atoms' orbitals, made orthogonal by Löwdin's method, and our own script averages over energy, so counts and shares are approximate.", "A shell's centre is the mean energy of the middle 80% of its filled states, over all its element's atoms, and its marks are the means around their 10% and 90% points. Its count includes its share of the bonds, so a formally empty shell has one too.", "Energies are from the Fermi level, and states are counted down to −12 eV, or −17 for B 2p. A shell may have gaps between its marks, so its centre is a mean and needn't be a level. Weight in a distant band can pull a mark far out, and the centre too.", "Densities of states are of both spins, and are converged to about 5%, except beside narrow peaks and in dips. Those at the Fermi level are averaged over about 0.1 eV, so beside a steep edge they take in its tail.", "The rest of the states lies in shells that aren't named, such as most elements' outer s, or in no orbital, as between the atoms. Most metals' empty p shells aren't projected on, so their neighbours' counts and shares take in part of that weight."], "caution": "The crystal's structure or ground state is in some doubt; see the notes after the results.", "structure": {"cell": {"a": 4.927, "c": 4.215}, "sites": [["Ni", "8h", 0.169, 0.669, 0], ["B", "4a", 0, 0, 0.25]], "relaxed_in": "r²SCAN", "starting_structure": "a measured one from the Crystallography Open Database"}, "values": {"filled_shells": {"Ni 3d": {"electrons_per_atom": 8.8, "centre_eV": -2.36, "lower_mark_eV": -4.6, "upper_mark_eV": -0.7}, "B 2p": {"electrons_per_atom": 2.7, "centre_eV": -5.46, "lower_mark_eV": -9.2, "upper_mark_eV": -2.5}}, "states_at_the_fermi_level_per_eV_per_atom": 0.57, "mean_states_per_eV_per_atom_in_ranges_from_the_fermi_level": {"−1.5 to 0 eV": 1.42, "−0.3 to 0 eV": 0.66, "0 to 0.3 eV": 0.53, "0 to 1.5 eV": 0.36}, "shares_at_the_fermi_level_percent": {"Ni 3d": 80, "B 2p": 11, "the rest": 8}, "states_at_the_fermi_level_per_eV_per_atom_of_its_element": {"Ni 3d": 0.69, "B 2p": 0.2}}, "ground_state": {"method": "r²SCAN", "program": "our DFT code", "energy_above_hull_meV_per_atom": 0, "magnetic_order": "none"}, "notes_on_the_results": {"notes": ["Within 1.5 eV of the Fermi level the density of states, per eV and atom and averaged over about 0.1 eV, is highest (1.96) at −1.20 eV. It stays above half of that from −2.12 to −0.43 eV. Within 1.5 eV of the Fermi level it is lowest (0.24) at +0.70 eV.", "The remaining notes are on the crystal's structure and ground state.", "Learned potentials relaxed some other structures of this formula and put them higher, and DFT didn't calculate them, so one may still be lower."]}, "run_times": {"this_property": ["Our DFT code, r²SCAN single point with density of states (6 atoms, 11×11×11 k-mesh, 20×20×20 k-mesh for the density of states): 46 s on 4 vCPUs (Intel Xeon)."]}}